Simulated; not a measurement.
{"formula": "Cs2NaCrF6", "space_group": "R-3m", "property": "surface energy and band edges", "of": {"face": "(0 0 0 1)", "terminations": ["half a plane of Na, with Cs at 0.57 Å beneath it as cut", "half a plane of Na, with CsF3 at 1.76 Å beneath it as cut"]}, "method": {"name": "r²SCAN+U (U = 1 eV on Cr) on a slab, with HSE06 for the band edges that are marked so", "program": "dft", "known_error": "Magnets with a gap are untested, and on ten faces of other crystals ionisation energies were on average 0.8 eV too low in r²SCAN and 0.4 eV off in HSE06, and up to 1.7 and 1.1 too low. No slab in those tests had a U."}, "notes": ["The slab was started in the crystal's magnetic order, and no other was tried at the face.", "The band edges are the crystal's own, and leave out the face's states in the gap, which either side may hold.", "The moments are sizes, for each element's outermost atoms, however deep those lie. Each is within a sphere whose radius is about 0.4 of its atom's shortest bond, so a change in that bond at the face changes the value by that alone.", "The cut leaves half of one plane on each side, and a face that ends in a whole plane can have very different values.", "The cut breaks 17.8 Cs–F (3.12 to 3.20 Å) and 8.9 Na–F (2.25 to 2.34 Å) bonds per nm², for the two new faces together.", "The slab's two sides differ, so its energy and stress are their means, and any pair of numbers is in the order of the terminations.", "With a U, the d or f electrons at a face may have several states, and no other was sought.", "The slab is bare and stoichiometric. A learned potential (PET-OMat) chose its cut and starting positions, from which r²SCAN+U relaxed it, with its middle held. A reconstruction may have been missed.", "The remaining notes are on the crystal's structure and ground state.", "In our tests on five chlorides and bromides, the gap in r²SCAN with a U was up to 1.5 eV too narrow. We have tested no fluoride, whose gap may be several eV too narrow.", "r²SCAN+U can choose the wrong magnetic order, or give one to a crystal that really has none."], "caution": "The crystal's structure or ground state is in some doubt; see the notes after the results.", "structure": {"cell": {"a": 6.232, "c": 30.254}, "sites": [["Cs", "6c", 0, 0, 0.1279], ["Cs", "6c", 0, 0, 0.2822], ["Na", "6c", 0, 0, 0.4033], ["Cr", "3a", 0, 0, 0], ["Cr", "3b", 0, 0, 0.5], ["F", "18h", 0.142, 0.858, 0.4617], ["F", "18h", 0.1471, 0.8529, 0.0362]], "relaxed_in": "r²SCAN+U (U = 1 eV on Cr)", "starting_structure": "a measured one from the Crystallography Open Database", "slab": {"atoms": 120, "thickness_A": 30.3, "surface_cell": {"a": 6.23, "b": 10.79, "gamma": 90.0}}}, "values": {"mean_surface_energy_J_per_m2": 0.47, "ionisation_energy_eV": [4.59, 3.79], "electron_affinity_eV": [0.48, -0.33], "ionisation_energy_hse06_eV": [5.75, 4.95], "electron_affinity_hse06_eV": [-0.11, -0.92], "filled_surface_states_above_valence_top_eV": 0.48, "mean_tensile_surface_stress_averaged_over_directions_N_per_m": 0.0, "outer_atoms_move_out_from_slab_middle_A": [{"Na": -0.31}, {"Na": -0.16}], "moment_within_spheres_of_topmost_atoms_μB": [{"Cr": 2.38}, {"Cr": 2.38}], "their_moment_within_spheres_in_the_crystal_μB": [{"Cr": 2.42}, {"Cr": 2.41}]}, "ground_state": {"method": "r²SCAN+U", "program": "dft", "energy_above_hull_meV_per_atom": 0, "magnetic_order": "ferromagnetic", "kind_of_order_is_decided_in_this_method": false}, "notes_on_the_results": {"notes": ["The slab's lowest empty level lies 0.7 eV below the crystal's conduction band. It isn't counted as a state of the face, since it is bound by under 0.7 eV, if at all, and so probably spreads into the vacuum.", "The remaining notes are on the crystal's structure and ground state.", "The magnetic order is undecided, since the lowest states are too close to rank with confidence."]}, "run_times": {"this_property": ["The learned potential PET-OMat, first guess at the structure, which DFT may not use (20 atoms): 9 s on 4 vCPUs (AMD EPYC).", "The learned potential PET-OMat, screening and relaxations of candidate slabs, 5 runs: from 87 s (at most 96 atoms, 1 face) to 5.7 min (at most 96 atoms, 12 faces) on 16 vCPUs (AMD EPYC), summing to 19 min.", "r²SCAN+U relaxation in a fixed cell, 3 runs (spin-polarised, cell with vacuum): from 59 s (60 atoms, 6 k-points, 4 steps) to 2.0 min (80 atoms, 4 k-points, 5 steps) on 16 vCPUs (AMD EPYC), summing to 4.8 min.", "r²SCAN+U single point, 3 runs (spin-polarised): from 28 s (40 atoms, 24 k-points) to 93 s (80 atoms, 4 k-points, cell with vacuum) on 16 vCPUs (AMD EPYC), summing to 3.0 min.", "r²SCAN+U single point, 2 runs (20 atoms, spin-polarised): 16 s (32 k-points) and 42 s (40 k-points) on 4 vCPUs (Intel Xeon).", "r²SCAN+U single point (80 atoms, 8 k-points, spin-polarised, cell with vacuum): 6 s on one H100 GPU.", "r²SCAN+U relaxation in a fixed cell, 3 runs (spin-polarised, cell with vacuum): from 91 s (80 atoms, 6 k-points, 3 steps) to 4.5 min (120 atoms, 6 k-points, 5 steps) on 16 vCPUs (AMD EPYC), summing to 8.3 min.", "r²SCAN+U single point, 10 runs (spin-polarised): from 29 s (60 atoms, 4 k-points, cell with vacuum) to 12 min (60 atoms, 81 k-points, cell with vacuum) on 16 vCPUs (AMD EPYC), summing to 30 min.", "r²SCAN+U single point (20 atoms, 40 k-points, spin-polarised): 33 s on 4 vCPUs (AMD EPYC).", "r²SCAN+U single point with band energies, 3 runs (bands at 14 k-points, spin-polarised, cell with vacuum): from 2.7 min (80 atoms, 8 k-points) to 6.7 min (120 atoms, 8 k-points) on 16 vCPUs (AMD EPYC), summing to 15 min.", "r²SCAN+U single point with band energies (20 atoms, 25 k-points, bands at 1 k-point, spin-polarised): 15 s on 4 vCPUs (AMD EPYC).", "HSE06 single point with band energies (20 atoms, 25 k-points, bands at 4 k-points, spin-polarised): 39 s on 16 vCPUs (AMD EPYC).", "HSE06 single point, 3 runs (4 k-points, spin-polarised, cell with vacuum): from 2.2 min (60 atoms) to 8.3 min (80 atoms) on 16 vCPUs (AMD EPYC), summing to 15 min.", "Together these used 25 vCPU-hours and 6 s of an H100.", "These runs were for 4 cuts of its faces together."]}}